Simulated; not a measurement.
{"formula": "K2PtTe2", "space_group": "Immm", "property": "spin–orbit splittings at the band edges", "method": {"name": "r²SCAN with spin–orbit coupling", "program": "dft", "known_error": "In our tests on 11 semiconductors with no atom heavier than tellurium, r²SCAN's split-off energies were typically 5% under the measured ones (in Carrier and Wei, arXiv:cond-mat/0403409), while its gaps are usually too narrow, and its spin splittings have had only one test against measurement (Sakano et al., arXiv:1205.3005)."}, "notes": ["The bands, and so the gap, were made self-consistent with spin–orbit coupling, with no atom moved.", "The crystal has an inversion, which with time reversal keeps every level twofold, so no band's spins are split.", "Coordinates of k are in the reciprocal axes of the conventional cell.", "The remaining notes are on the crystal's structure and ground state.", "Without spin–orbit coupling, a narrow gap in r²SCAN+rVV10 of a compound of Sb, Te, Hg or Tl can be too wide as well as too narrow."], "values": {"r²SCAN_gap_without_the_coupling_eV": 1.02, "r²SCAN_gap_with_the_coupling_eV": 0.98, "valence_top_at": "zone-boundary point k = (0, 0, 1)", "conduction_bottom_at": "near k = (0.26, 0.5, 0)", "valence_spin_splitting_meV": 0, "valence_spin_splitting_coefficient_α_eV_Å": 0, "conduction_spin_splitting_meV": 0, "conduction_spin_splitting_coefficient_α_eV_Å": 0}, "structure": {"cell": {"a": 3.968, "b": 7.862, "c": 10.181}, "sites": [["K", "4i", 0, 0, 0.2946], ["Pt", "2b", 0, 0.5, 0.5], ["Te", "4g", 0, 0.2234, 0]], "relaxed_in": "r²SCAN+rVV10", "starting_structure": "a calculated one from the Materials Project"}, "ground_state": {"method": "r²SCAN+rVV10", "program": "dft", "energy_above_hull_meV_per_atom": 0, "magnetic_order": "none"}, "notes_on_the_results": {"notes": ["Without the coupling, neither edge is a threefold level that lies clear of the other bands, so no split-off energy is given."]}, "run_times": {"this_property": ["r²SCAN single point, 2 runs (5 atoms): 5 s (72 k-points) and 13 s (288 k-points) on 4 vCPUs (Intel Xeon).", "r²SCAN single point with band energies, 3 runs (5 atoms, 72 k-points): from 3 s (bands at 20 k-points) to 17 s (bands at 78 k-points) on 4 vCPUs, summing to 26 s.", "r²SCAN+SOC single point with band energies (5 atoms, 72 k-points, with a search for the band edges over many further k-points): 10 s on 16 vCPUs (AMD EPYC).", "Together these used 5.6 vCPU-minutes."]}}